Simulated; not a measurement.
{"formula": "Cr2Rh8Zn", "space_group": "C2/m", "property": "plasma frequency and Fermi velocity", "method": {"name": "r²SCAN", "program": "The DFT code and BoltzTraP2 26.3.1", "known_error": "In our tests on 28 metals, its plasma frequencies missed the measured ones by 13% in the median and were mostly too high, most of all in the magnets Fe and FeSn, at 1.7 and 2.6 times the measured."}, "notes": ["BoltzTraP2 interpolated the bands from 2974 irreducible k-points. The sums over the Fermi surface are at 300 K, without spin–orbit coupling. The plasma frequency is Drude's, unscreened. All electrons are taken to have one mean free path λ, which isn't calculated. Correlations that make electrons heavier are left out.", "These are the figures of the magnetic order that is given, and can change much with that order.", "The remaining notes are on the crystal's structure and ground state.", "r²SCAN puts the magnetic metals Cr, Fe and Co too low in energy beside many of their compounds, so one that has been made can seem unstable, most of all where that element is among its competing phases.", "r²SCAN can give a metal moments that are too large, or that the real one lacks, and can choose the wrong order."], "structure": {"cell": {"a": 13.611, "b": 3.788, "c": 6.013, "beta": 105.4}, "sites": [["Cr", "4i", 0.2691, 0, 0.3577], ["Rh", "4i", 0.0946, 0, 0.4602], ["Rh", "4i", 0.1821, 0, 0.9075], ["Rh", "4i", 0.3601, 0, 0.8104], ["Rh", "4i", 0.4545, 0, 0.2749], ["Zn", "2a", 0, 0, 0]], "relaxed_in": "r²SCAN", "starting_structure": "a calculated one from the Alexandria database"}, "values": {"plasma_frequency_eV": 2.85, "rms_fermi_velocity_1e5_m_per_s": 2.15, "resistivity_times_mean_free_path_1e-16_ohm_m2": 14.1, "lowest_plasma_frequency_eV": 2.53, "highest_plasma_frequency_eV": 3.02, "resistivity_times_mean_free_path_along_best_axis_1e-16_ohm_m2": 12.1, "resistivity_times_mean_free_path_along_worst_axis_1e-16_ohm_m2": 17.5}, "ground_state": {"method": "r²SCAN", "program": "dft", "energy_above_hull_meV_per_atom": 61, "magnetic_order": "antiferromagnetic"}, "notes_on_the_results": {"notes": ["The plasma frequency is 3.02 eV along b, 2.96 at 30° from the normal to the ab plane and 2.53 at 10° from [10−1], with a root mean square of 2.85. On their own k-mesh, these sums have 0.91 states per eV and atom at the Fermi level.", "The resistivity times λ is 12.1 × 10⁻¹⁶ Ω m² along b, 13.7 at 27° from the normal to the ab plane and 17.5 at 6° from [10−1], with a harmonic mean of 14.1."]}, "run_times": {"this_property": ["r²SCAN single point with band energies, 15 runs (11 atoms, 588 k-points, spin-polarised): from 47 s (bands at 384 k-points) to 2.9 min (bands at 425 k-points) on 16 vCPUs, summing to 32 min.", "BoltzTraP2, band interpolation and Boltzmann transport, 4 runs (11 atoms): from 5 s (18 bands, 152 irreducible k-points) to 55 s (20 bands, 2,974 irreducible k-points) on 4 vCPUs (AMD EPYC), summing to 77 s.", "Together these used 8.5 vCPU-hours."]}}